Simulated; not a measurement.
{"formula": "ScPdAs", "space_group": "P2_1/m", "property": "plasma frequency and Fermi velocity", "method": {"name": "r²SCAN", "program": "The DFT code and BoltzTraP2 26.3.1", "known_error": "In our tests on 28 metals, its plasma frequencies missed the measured ones by 13% in the median and were mostly too high, most of all in the magnets Fe and FeSn, at 1.7 and 2.6 times the measured."}, "notes": ["BoltzTraP2 interpolated the bands from 1368 irreducible k-points. The sums over the Fermi surface are at 300 K, without spin–orbit coupling. The plasma frequency is Drude's, unscreened. All electrons are taken to have one mean free path λ, which isn't calculated. Correlations that make electrons heavier are left out."], "caution": "Some of these results are doubtful; see the notes after them.", "values": {"plasma_frequency_eV": 1.0, "rms_fermi_velocity_1e5_m_per_s": 2.39, "resistivity_times_mean_free_path_1e-16_ohm_m2": 133, "lowest_plasma_frequency_eV": 0.76, "highest_plasma_frequency_eV": 1.13, "resistivity_times_mean_free_path_along_best_axis_1e-16_ohm_m2": 98.3, "resistivity_times_mean_free_path_along_worst_axis_1e-16_ohm_m2": 234}, "structure": {"cell": {"a": 6.748, "b": 3.917, "c": 11.634, "beta": 90.33}, "sites": [["Sc", "2e", 0.0405, 0.25, 0.1224], ["Sc", "2e", 0.1689, 0.25, 0.4196], ["Sc", "2e", 0.5453, 0.25, 0.2094], ["Pd", "2e", 0.1177, 0.25, 0.7101], ["Pd", "2e", 0.4977, 0.25, 0.5911], ["Pd", "2e", 0.6382, 0.25, 0.9565], ["As", "2e", 0.2399, 0.25, 0.9169], ["As", "2e", 0.7502, 0.25, 0.7501], ["As", "2e", 0.763, 0.25, 0.4176]], "relaxed_in": "r²SCAN", "starting_structure": "a calculated one from the Alexandria database"}, "ground_state": {"method": "r²SCAN", "program": "dft", "energy_above_hull_meV_per_atom": 0, "magnetic_order": "none"}, "notes_on_the_results": {"notes": ["The plasma frequency is 1.13 eV along b, 1.06 along [10−1] and 0.76 at 29° from [101], with a root mean square of 1.00. On their own k-mesh, these sums have 0.11 states per eV and atom at the Fermi level.", "The resistivity times λ is 98.3 × 10⁻¹⁶ Ω m² along b, 123 at 11° from [10−1] and 234 at 19° from [101], with a harmonic mean of 133.", "In this method it has few carriers, whose number rests on a slight overlap of the bands, so these figures are only rough."]}, "run_times": {"this_property": ["r²SCAN single point with band energies, 8 runs (18 atoms, 150 k-points): from 32 s (bands at 72 k-points) to 85 s (bands at 320 k-points) on 16 vCPUs, summing to 7.5 min.", "BoltzTraP2, band interpolation and Boltzmann transport, 4 runs (18 atoms, 6 bands): from 2 s (72 irreducible k-points) to 8 s (1,368 irreducible k-points) on 4 vCPUs (AMD EPYC), summing to 15 s.", "Together these used 2.0 vCPU-hours."]}}